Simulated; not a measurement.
{"formula": "Cu3Zn", "space_group": "Imm2", "property": "Bader charges", "method": {"name": "r²SCAN, with Bader's analysis of the density", "program": "our DFT code", "known_error": "In our tests on over 100 crystals, our DFT code's and VASP's mean charges of an element differed by 0.01 e in the median, and by about 0.3 e at most, in perchlorates, where our DFT code's match a calculation with all the electrons."}, "notes": ["A Bader charge is not an oxidation state: in a salt it's usually smaller, and in an alloy it also counts how the atoms share the space.", "Our own script averages the atoms' charges, and gives any maximum of the density on a bond between two like atoms of a non-metal or metalloid to those atoms.", "Electrons between the atoms, as in an electride, count as an atom's unless the density has a maximum there."], "structure": {"cell": {"a": 2.587, "b": 8.368, "c": 4.4}, "sites": [["Cu", "2a", 0, 0, 0], ["Cu", "4d", 0, 0.2507, 0.3391], ["Zn", "2b", 0, 0.5, 0.9983]], "relaxed_in": "r²SCAN", "starting_structure": "a calculated one from the Alexandria database"}, "values": {"mean_charges_e": {"Cu": -0.06, "Zn": 0.19}, "mean_basin_volumes_Å3": {"Cu": 12.0, "Zn": 11.8}}, "ground_state": {"method": "r²SCAN", "program": "our DFT code", "energy_above_hull_meV_per_atom": 15, "magnetic_order": "none"}, "notes_on_the_results": {"notes": ["The remaining notes are on the crystal's structure and ground state.", "The crystal lies 15 meV per atom above another structure of this formula, one built by analogy with a form of Au₃Zn, in space group I4/mmm."]}, "run_times": {"this_property": ["Our DFT code, r²SCAN single point with Bader charges (4 atoms, 5,184 k-points): 86 s on 4 vCPUs (Intel Xeon)."]}}